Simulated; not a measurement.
{"formula": "SrMg2PtSn", "space_group": "I4mm", "property": "electric field gradients and quadrupole couplings", "method": {"name": "r²SCAN", "program": "dft", "known_error": "These runs use's own PAW data, which differ from the ground state's."}, "notes": ["The gradients are for atoms at rest. Vzz is the tensor's principal value of largest size. A coupling is the size of eQVzz/h, for the isotope's tabulated quadrupole moment Q (Stone, IAEA, INDC(NDS)-0833, 2021).", "Spin–orbit coupling is left out, which can move the gradients at and beside Pt and Sn. In our tests it moved some heavy elements' by next to nothing, and Bi's in Bi₂Se₃ by over half.", "We haven't compared a gradient at Pt with measurement, so the known error doesn't cover it."], "caution": "Some of these results are doubtful; see the notes after them.", "values": {"sites": {"Sr": {"Vzz_1e21_V_per_m2": 5.21, "asymmetry": 0.0, "isotope": "87Sr", "quadrupole_coupling_size_MHz": 38.4, "highest_NQR_line_MHz": 6.41}, "Mg": {"Vzz_1e21_V_per_m2": -1.18, "asymmetry": 0.02, "isotope": "25Mg", "quadrupole_coupling_size_MHz": 5.7, "highest_NQR_line_MHz": 1.71}, "Pt": {"Vzz_1e21_V_per_m2": -12.7, "asymmetry": 0.0, "Vzz_axis": "along c (towards a neighbouring Sn)"}, "Sn": {"Vzz_1e21_V_per_m2": 5.96, "asymmetry": 0.0}}}, "structure": {"cell": {"a": 4.582, "c": 11.786}, "sites": [["Sr", "2a", 0, 0, 0], ["Mg", "4b", 0, 0.5, 0.2417], ["Pt", "2a", 0, 0, 0.6219], ["Sn", "2a", 0, 0, 0.3977]], "relaxed_in": "r²SCAN", "starting_structure": "a calculated one from the Open Quantum Materials Database"}, "ground_state": {"method": "r²SCAN", "program": "dft", "energy_above_hull_meV_per_atom": 106, "magnetic_order": "none"}, "notes_on_the_results": {"notes": ["By Löwdin's projections in the DFT code, Pt's d orbitals hold 9.39 electrons, and dxy + dx²−y² − (dxz + dyz)/2 − dz² is +0.08, with z along the axis of Vzz. These counts move charge from anions to cations, so they compare only between sites with like neighbours, and to about 0.03 electron. A positive imbalance makes Vzz more positive, but uneven p orbitals, which aren't counted, often outweigh it.", "The gradient at Pt is what is left of large parts that cancel.", "At Sr, Mg and Sn, a coarser mesh of k-points may change the gradient by up to a quarter, or by 0.04 × 10²¹ V/m² where it is small."]}, "run_times": {"this_property": ["r²SCAN single point with electric field gradients (5 atoms, 3,200 k-points): 90 s on 4 vCPUs (Intel Xeon).", "r²SCAN single point with electric field gradients on a coarser k-mesh as a check (5 atoms, 1,600 k-points): 43 s on 4 vCPUs (Intel Xeon).", "r²SCAN single point (5 atoms, 864 k-points): 32 s on 4 vCPUs (Intel Xeon).", "Together these used 11 vCPU-minutes."]}}